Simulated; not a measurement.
{"formula": "Tl2PuS3", "space_group": "P2_1/m", "property": "magnetic ground state among collinear orders", "method": {"name": "r²SCAN+rVV10", "program": "dft", "known_error": "On compounds of Ce, Yb and the actinides in our tests, it told rightly whether a magnet has a net moment or is an antiferromagnet in 29 of 41, and gave moments to 30 of 43 that have no magnetic order."}, "notes": ["The moments are spins alone, and a site's is that within a sphere whose radius is about 0.4 of its atom's shortest bond.", "A label such as S1 counts that element's sites, in the structure's order.", "The values with spin–orbit coupling rest on a further run, with no atom moved and the spins started along c. All the others leave it out. A small change in an actinide's spin doesn't show that the coupling matters little.", "A partly filled 5f shell has several states in r²SCAN, and a calculation can end in one that is up to 0.1 eV per atom above the lowest, with another gap and another ranking of the magnetic orders.", "The moments on plutonium are the spins alone, without the orbital moment, which opposes the spin and is usually as large or larger. The real moments on plutonium, and their order, may be quite different, or they may vanish. With five 5f electrons plutonium's real moment is about 1 μB at most, and with six it is zero, so a larger spin here doesn't mean a larger real moment.", "r²SCAN puts the filled 5f levels of plutonium too high and the empty ones too low, so the real gap may be much wider than r²SCAN's."], "caution": "Some of these results are doubtful; see the notes after them.", "structure": {"cell": {"a": 7.864, "b": 4.08, "c": 10.28, "beta": 94.48}, "sites": [["Tl", "2e", 0.0628, 0.25, 0.1643], ["Tl", "2e", 0.7579, 0.25, 0.5049], ["Pu", "2e", 0.4197, 0.25, 0.8328], ["S", "2e", 0.1314, 0.25, 0.6903], ["S", "2e", 0.4551, 0.25, 0.3], ["S", "2e", 0.6932, 0.25, 0.0164]], "relaxed_in": "r²SCAN+rVV10", "starting_structure": "a calculated one from the Open Quantum Materials Database"}, "values": {"magnetic_order": "antiferromagnetic", "kind_of_order_is_decided_in_this_method": true, "net_moment_μB_per_formula_unit": 0.0, "site_moments_μB": {"Pu": [4.03, -4.03], "S1": [0.08, -0.08], "S2": [0.09, -0.09], "S3": [0.11, -0.11]}, "with_spin_orbit": {"sizes_of_spin_moments_μB": {"Pu": 3.82}}, "without_it_on_the_same_k_points": {"sizes_of_spin_moments_μB": {"Pu": 4.03}}, "list_of_orders": [{"order": "the ground state's order (spins opposed in none of the Pu–Pu pairs at 4.08 Å, all at 7.34 Å and all at 7.86 Å)", "energy_meV_per_magnetic_atom": -2.5}, {"order": "spins opposed in none of the Pu–Pu pairs at 4.08 Å, none at 7.34 Å and all at 7.86 Å", "energy_meV_per_magnetic_atom": -1.6}, {"order": "spins opposed in none of the Pu–Pu pairs at 4.08 Å, all at 7.34 Å and none at 7.86 Å", "energy_meV_per_magnetic_atom": -0.6}, {"order": "parallel spins", "energy_meV_per_magnetic_atom": 0}, {"order": "spins opposed in all of the Pu–Pu pairs at 4.08 Å, half at 7.34 Å and none at 7.86 Å", "energy_meV_per_magnetic_atom": 9.3}]}, "ground_state": {"method": "r²SCAN+rVV10", "program": "dft", "energy_above_hull_meV_per_atom": 25}, "notes_on_the_results": {"notes": ["By their coarse meshes of k-points, the list's energies can be several meV off.", "Spins are parallel out to 7.08 Å, and opposed in all of the Pu–Pu pairs at 7.34 Å and in all at 7.86 Å. The spins form (101) layers 3.0 Å apart, two up and two down.", "This is the lowest state found from 11 collinear starts. The list's distances and energies, per Pu, are from rougher runs with fewer k-points, on the structure relaxed from parallel spins. With the full k-points, and relaxed only where that promised a gain, this state lies 2.6 meV per Pu below parallel spins. Relaxing this order promised next to no gain, so its structure is the one to which the parallel start relaxed. The list leaves out further states, from +2.1 up."]}}